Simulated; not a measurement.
{"property": "formation energy and charge levels of a defect in a 2D semiconductor or insulator", "host": "monolayer WS₂ (2H)", "formula": "WS2", "defect": "Mn on a site of W beside a vacancy on a site of S", "symbol": "Mn_W–v_S", "series": ["Atoms on a site of W, beside a vacancy on a site of S, in monolayer WS₂, with what is put in changing", "Monolayers with Mn on the site of a cation beside a vacancy on the site of an anion, with the host changing"], "method": "Plane-wave PAW DFT in our DFT code, on a free-standing monolayer that repeats only in its plane, with no symmetry and no vibrations. r²SCAN+rVV10 made 88 rough relaxations in a cell of 48 sites at one k-point, from different sites, remade bonds, random moves and net spins, and from the lowest neutral shapes among 120 relaxations in the learned potential PET-MAD and in another. r²SCAN+rVV10 relaxed the lowest few at each charge in the main cell of 108 sites at Γ, and HSE06, which has no dispersion here, relaxed the lowest few of those, and each charge's shape at the next. r²SCAN+rVV10 also tried HSE06's lowest. rev-vdW-DF2 relaxed only r²SCAN+rVV10's lowest, or failing that HSE06's. Each of these three functionals has its own lattice, which is held. Forces were brought under 0.025 eV/Å. The charges from −2 to +2 were tried. The screened hybrid is a single point on HSE06's structure. It is r²SCAN with a share of exact exchange that follows the sheet's calculated screening, from 7% at short range to 100% at long range. Spin–orbit coupling is only in the values that name it, which are single points with any moment along the normal. Each listed charge's lowest state in the main cell was tested by our DFT code's search for lower electronic states. A charged cell is corrected to a lone defect by our own form of the dielectric-slab correction (after Komsa and others, Phys. Rev. X 4, 031044), with r²SCAN+rVV10's static polarisabilities and the far atoms' potentials.", "lab_check_and_known_error": "This kind missed its lab check for levels, sites and ionisation energies, and passed it for the type of doping. The levels were measured by tunnelling in Mo and W dichalcogenides on substrates, while these sheets are free, and are themselves uncertain by 0.1 to 0.35 eV. With spin–orbit shifts added, HSE06's one-electron levels missed 21 measured depths by 0.30 eV on average (14% of the gap, against a mark of 10%), mostly by being shallower, and ordered 87% of clearly different pairs rightly. Its charge transition levels missed 12 by 0.29 eV (15%), the screened hybrid's by 0.27 (14%), and both ordered only 55% rightly. HSE06 had the measured type of doping in 24 of 26 cases, and the site, shape or spin in 10 of 14, some of them measured on thicker crystals, and two hosts' ionisation energies missed by 3% on average. Before doubtful measurements were set aside those were 25 of 29, 10 of 15 and, for three hosts, 6%. No formation energy was checked against a measurement. In r²SCAN+rVV10, and mostly in Mo and W dichalcogenides, a cell about twice as large moved formation energies and levels by 0.02 eV on average (under 1% of the mean energy or gap), though a shallow carrier's can move by 0.2. In that functional VASP repeated 49 formation energies to 0.02 eV on average (0.7% of their mean size), and 99 levels to under 0.01 eV (0.3% of the gap). In 59 cases from across this kind, a search with three times the starts found an HSE06 state that was over 0.1 eV lower (4% of a typical gap) at 10 of 195 charges, by up to 0.85 eV, though at none in a Mo or W dichalcogenide.", "definitions": "A defect counts as named while its guests stay near their sites and no other atom leaves its own by most of a bond. Other defects of the same atoms, such as swaps, weren't searched in full. Charge transition levels are thermodynamic, between the lowest shapes and spins found at each charge, and include the weakly screened energy of charging a sheet in vacuum. Of the band gaps, only the screened hybrid's and G₀W₀'s have that energy too, so a level just beyond another method's edge (a negative depth) can be inside a free sheet's gap. The screened hybrid's depths can be a few tenths of an eV too large, as its gap is mostly wider than G₀W₀'s and lacks spin–orbit coupling. A substrate or a dielectric would narrow the gap, and make donors and acceptors shallower. A carrier spreads over the cell if its mean weight on the outer half of the atoms is over 60% of that on all. A charge that is only such a carrier isn't counted, and a method that doesn't hold a charge has no value for its levels. A defect that is positive at mid-gap acts as a donor, and one that is negative as an acceptor, while a neutral one may still be a deep trap. There two charges are given where a level lies within 0.1 eV, and a neutral defect's spread carrier counts as given up. The screening length is 2π times the in-plane polarisability. One-electron levels are Kohn–Sham eigenvalues above that method's valence band, aligned by the far atoms with no charge correction. They're among the ten bands on either side of the last filled one, less those that spread over the cell. Without spin or spin–orbit coupling each holds two electrons. HSE06's solid reservoirs have r²SCAN+rVV10's cells, which are scaled to its own minimum unless they hold layers, chains or molecules. In a limit that is rich in one of the host's elements, the monolayer sets the other's, and no further compound is considered. A method in which the monolayer is unstable against its elements has no such limits. Heights count from the bent sheet, and nearest atoms are in Å from the defect's middle, with z along the normal. Moments are Hirshfeld's. A small v is a vacancy.", "notes": ["The functionals differ over magnetic metals, and HSE06 suits them least, so formation energies from metallic Mn are less sure, though the levels don't rest on that. In HSE06, r²SCAN+rVV10 and rev-vdW-DF2 that metal has 4.0, 2.8 and 0.5 μB, and a cohesion of 2.3, 3.3 and 4.0 eV an atom.", "Mn_W–v_S(+1) has opposed moments in HSE06, which favours them, so it may be a broken-symmetry stand-in for the true spin state. Its largest moment is 3.1 μB there, and 2.6 in r²SCAN+rVV10.", "Mn_W–v_S(+1) ended with other moments in rev-vdW-DF2 than it started with.", "Mn_W–v_S(0) has opposed moments in HSE06, which favours them, so it may be a broken-symmetry stand-in for the true spin state. Its largest moment is 3.0 μB there, and 2.2 in r²SCAN+rVV10.", "Mn_W–v_S(0) ended with other moments in rev-vdW-DF2 than it started with.", "Mn_W–v_S(-1) has opposed moments in HSE06, which favours them, so it may be a broken-symmetry stand-in for the true spin state. Its largest moment is 3.0 μB there, and 2.4 in r²SCAN+rVV10.", "In HSE06 the level to the charge +2 lies well inside the valence band, and isn't listed."], "host_values": {"lattice_constants_Å": {"HSE06": [3.159], "r²SCAN+rVV10": [3.17], "rev-vdW-DF2": [3.173]}, "bonds_in_HSE06_Å": {"W–S": [2.4]}, "band_gap_eV": {"HSE06": 2.36, "screened hybrid": 2.93, "r²SCAN+rVV10": 1.97, "rev-vdW-DF2": 1.86, "r²SCAN+rVV10 with spin–orbit coupling": 1.71, "G₀W₀ from r²SCAN, on HSE06's structure": 2.7}, "valence_band_from_the_vacuum_eV": {"HSE06": -6.11, "screened hybrid": -6.43, "r²SCAN+rVV10": -5.95, "rev-vdW-DF2": -5.93, "r²SCAN+rVV10 with spin–orbit coupling": -5.72}, "static_screening_length_in_r²SCAN+rVV10_Å": 37.7, "formation_energy_eV_per_formula_unit": {"HSE06": -2.74, "r²SCAN+rVV10": -2.55, "rev-vdW-DF2": -2.49}}, "formation_energy_when_neutral_eV": {"from α-Mn, bcc W and α-S": {"HSE06": 4.66, "r²SCAN+rVV10": 3.97, "rev-vdW-DF2": 3.84}, "on the two limits": "They are lower bounds, since a guest's own compounds with the host's elements may form first, which can raise them by several eV.", "W-rich, with Mn from α-Mn": {"HSE06": 3.29, "r²SCAN+rVV10": 2.69, "rev-vdW-DF2": 2.59}, "S-rich, with Mn from α-Mn": {"HSE06": 1.92, "r²SCAN+rVV10": 1.42, "rev-vdW-DF2": 1.35}}, "energy_to_part_it_into_its_two_neutral_defects_eV": {"HSE06": 1.19, "r²SCAN+rVV10": 1.1, "rev-vdW-DF2": 0.92}, "charge_with_the_Fermi_level_at_mid_gap": {"HSE06": "0", "screened hybrid": "0", "r²SCAN+rVV10": "0", "rev-vdW-DF2": "0"}, "charges_stable_within_the_gap": {"HSE06": [1, 0, -1], "screened hybrid": [1, 0, -1]}, "charge_transition_levels": [{"transition": "(+1/0)", "from_the_vacuum_eV": {"HSE06": -5.87, "screened hybrid": -5.95, "r²SCAN+rVV10": -5.97, "rev-vdW-DF2": -6.26, "r²SCAN+rVV10 with spin–orbit coupling": -5.95}, "above_the_valence_band_eV": {"HSE06": 0.24, "screened hybrid": 0.49, "r²SCAN+rVV10": -0.02, "rev-vdW-DF2": -0.33, "r²SCAN+rVV10 with spin–orbit coupling": -0.23}, "below_the_conduction_band_eV": {"HSE06": 2.12, "screened hybrid": 2.44, "r²SCAN+rVV10": 1.99, "rev-vdW-DF2": 2.19, "r²SCAN+rVV10 with spin–orbit coupling": 1.94}}, {"transition": "(0/-1)", "from_the_vacuum_eV": {"HSE06": -4.61, "screened hybrid": -4.59, "r²SCAN+rVV10": -4.54, "rev-vdW-DF2": -4.43, "r²SCAN+rVV10 with spin–orbit coupling": -4.54}, "above_the_valence_band_eV": {"HSE06": 1.51, "screened hybrid": 1.84, "r²SCAN+rVV10": 1.41, "rev-vdW-DF2": 1.5, "r²SCAN+rVV10 with spin–orbit coupling": 1.18}, "below_the_conduction_band_eV": {"HSE06": 0.86, "screened hybrid": 1.09, "r²SCAN+rVV10": 0.56, "rev-vdW-DF2": 0.37, "r²SCAN+rVV10 with spin–orbit coupling": 0.53}}, {"transition": "(-1/-2)", "from_the_vacuum_eV": {"HSE06": -3.46, "screened hybrid": -3.38, "r²SCAN+rVV10": -3.32, "rev-vdW-DF2": -3.25, "r²SCAN+rVV10 with spin–orbit coupling": -3.32}, "above_the_valence_band_eV": {"HSE06": 2.65, "screened hybrid": 3.06, "r²SCAN+rVV10": 2.64, "rev-vdW-DF2": 2.68, "r²SCAN+rVV10 with spin–orbit coupling": 2.4}, "below_the_conduction_band_eV": {"HSE06": -0.29, "screened hybrid": -0.13, "r²SCAN+rVV10": -0.66, "rev-vdW-DF2": -0.82, "r²SCAN+rVV10 with spin–orbit coupling": -0.69}}], "agreement_of_the_methods": "HSE06, r²SCAN+rVV10 and rev-vdW-DF2 agree on the sign of the formation energy from the elements, and span 0.82 eV, or 18% of the largest. HSE06, screened hybrid, r²SCAN+rVV10 and rev-vdW-DF2 agree on its charge at mid-gap. From the vacuum, the 4 functionals' (+1/0) levels span 0.39 eV, or 17% of HSE06's gap. From the vacuum, the 4 functionals' (0/-1) levels span 0.18 eV, or 8% of HSE06's gap. From the vacuum, the 4 functionals' (-1/-2) levels span 0.21 eV, or 9% of HSE06's gap.", "states": [{"charge": 1, "method": "HSE06", "net_spin_μB": 2, "structure": "One Mn lies 0.14 Å along the normal and 0.31 Å sideways from a site of W, with 5 S at 2.28 (×2), 2.30 (×2) and 2.33 Å and 6 W at 2.94 (×2), 3.19 (×2) and 3.50 (×2) Å. A site of S is empty, and around it W–W is 3.17 Å, against 3.16 Å in the perfect sheet. The two sites are 2.40 Å apart.", "largest_moments_μB": ["Mn 3.14", "W -0.20", "W -0.20", "W -0.19", "W -0.19", "S -0.08", "S -0.08"], "Bader_charges_e": ["Mn +1.08"], "one_electron_levels_in_the_gap_eV": {"HSE06": ["1.00: up, empty, 59% on W, 36% on S", "1.42: up, empty, 47% on W, 39% on S, 14% on Mn", "1.59: up, empty, 60% on W, 34% on S, 5% on Mn", "1.83: up, empty, 54% on S, 29% on Mn, 17% on W", "1.91: up, empty, 56% on W, 36% on S, 7% on Mn", "1.10: down, empty, 54% on W, 36% on S, 10% on Mn", "1.91: down, empty, 65% on W, 27% on S, 8% on Mn", "2.13: down, empty, 44% on W, 32% on S, 25% on Mn", "2.31: down, empty, 68% on W, 31% on S"], "r²SCAN+rVV10 with spin–orbit coupling": ["0.39: empty", "0.48: empty", "0.93: empty", "1.03: empty", "1.15: empty", "1.21: empty", "1.27: empty", "1.34: empty", "1.62 (×2): empty"]}, "charge_correction_eV": 0.78, "nearest_atoms": ["Mn 0.00 -1.07 -0.19", "S 0.00 0.95 -1.36", "S -1.54 -1.62 1.44", "S 1.54 -1.62 1.44", "S 1.62 -1.73 -1.65", "S -1.62 -1.73 -1.65", "W -1.58 2.06 -0.10", "W 1.58 2.06 -0.10", "W 1.61 -3.52 -0.05", "W -1.61 -3.52 -0.05", "S 3.07 1.08 1.50", "S -3.07 1.08 1.50", "S -1.55 3.78 1.53", "S 1.55 3.78 1.53", "W 3.17 -0.75 -0.07", "W -3.17 -0.75 -0.07", "S 0.00 -4.44 -1.59"], "next_states_found": [{"higher_by_eV": {"HSE06": 0.37}, "net_spin_μB": 4, "structure": "One Mn lies 0.15 Å along the normal and 0.39 Å sideways from a site of W, with 5 S at 2.26 (×2), 2.30, 2.32 and 2.34 Å and 5 W at 2.86, 2.90, 3.16, 3.30 and 3.54 Å. A site of S is empty, and around it W–W is 3.22 Å, against 3.16 Å in the perfect sheet. The two sites are 2.40 Å apart."}, {"higher_by_eV": {"HSE06": 1.33}, "net_spin_μB": 0, "structure": "One Mn lies 0.09 Å along the normal from a site of W, with 5 S at 2.24 and 2.27 (×4) Å and 6 W at 3.10 (×4) and 3.13 (×2) Å. A site of S is empty, and around it W–W is 3.06 Å, against 3.16 Å in the perfect sheet. The two sites are 2.40 Å apart."}]}, {"charge": 0, "method": "HSE06", "net_spin_μB": 1, "structure": "One Mn lies 0.12 Å along the normal and 0.13 Å sideways from a site of W, with 5 S at 2.30 (×4) and 2.33 Å and 6 W at 3.06 (×2), 3.16 (×2) and 3.26 (×2) Å. A site of S is empty, and around it W–W is 3.00 Å, against 3.16 Å in the perfect sheet. The two sites are 2.40 Å apart.", "largest_moments_μB": ["Mn 2.96", "W -0.23", "W -0.22", "W -0.20", "W -0.20", "W -0.18", "W -0.18"], "Bader_charges_e": ["Mn +1.04"], "one_electron_levels_in_the_gap_eV": {"HSE06": ["0.30: up, filled, 67% on W, 31% on S", "1.35: up, empty, 57% on W, 37% on S, 6% on Mn", "1.55: up, empty, 46% on W, 40% on S, 14% on Mn", "1.93: up, empty, 58% on W, 35% on S, 7% on Mn", "2.01: up, empty, 59% on S, 35% on Mn, 6% on W", "0.17: down, filled, 53% on W, 33% on S, 14% on Mn", "2.16: down, empty, 70% on W, 25% on S, 5% on Mn", "2.34: down, empty, 45% on W, 34% on S, 21% on Mn"], "r²SCAN+rVV10 with spin–orbit coupling": ["0.09: filled", "0.83: empty", "1.12: empty", "1.35: empty", "1.39: empty", "1.47: empty", "1.55: empty"]}, "nearest_atoms": ["Mn 0.00 -0.98 -0.18", "S -1.51 -1.68 1.43", "S 1.51 -1.68 1.43", "S 1.59 -1.78 -1.63", "S -1.59 -1.78 -1.63", "S 0.00 0.88 -1.59", "W -1.50 1.92 -0.11", "W 1.50 1.92 -0.11", "S 3.04 0.99 1.49", "S -3.04 0.99 1.49", "W 1.59 -3.58 -0.05", "W -1.59 -3.58 -0.05", "S -1.52 3.66 1.51", "S 1.52 3.66 1.51", "W -3.15 -0.83 -0.06", "W 3.15 -0.83 -0.06"], "next_states_found": [{"higher_by_eV": {"HSE06": 0.17}, "net_spin_μB": 3, "structure": "One Mn lies 0.13 Å along the normal and 0.36 Å sideways from a site of W, with 5 S at 2.29 (×4) and 2.32 Å and 6 W at 2.90 (×2), 3.22 (×2) and 3.52 (×2) Å. A site of S is empty, and around it W–W is 3.23 Å, against 3.16 Å in the perfect sheet. The two sites are 2.40 Å apart."}]}, {"charge": -1, "method": "HSE06", "net_spin_μB": 2, "structure": "One Mn lies 0.11 Å along the normal and 0.20 Å sideways from a site of W, with 5 S at 2.30 (×4) and 2.34 Å and 6 W at 3.00 (×2), 3.19 (×2) and 3.30 (×2) Å. A site of S is empty, and around it W–W is 3.07 Å, against 3.16 Å in the perfect sheet. The two sites are 2.40 Å apart.", "largest_moments_μB": ["Mn 2.99", "W -0.19", "W -0.19", "S -0.14", "W -0.09", "W -0.09", "S -0.05"], "Bader_charges_e": ["Mn +1.08"], "one_electron_levels_in_the_gap_eV": {"HSE06": ["0.36: up, filled, 65% on W, 31% on S", "0.92: up, filled, 57% on W, 37% on S, 6% on Mn", "1.83: up, empty, 46% on W, 40% on S, 15% on Mn", "2.07: up, empty, 59% on W, 35% on S, 6% on Mn", "2.30: up, empty, 55% on S, 36% on Mn, 8% on W", "0.24: down, filled, 59% on W, 35% on S, 6% on Mn", "0.33: down, filled, 60% on W, 32% on S, 8% on Mn", "0.51: down, filled, 50% on W, 34% on S, 16% on Mn"], "r²SCAN+rVV10 with spin–orbit coupling": ["0.04: filled", "0.16: filled", "0.19: filled", "0.29: filled", "0.79: filled", "1.38: empty", "1.51: empty", "1.68: empty"]}, "charge_correction_eV": 0.79, "nearest_atoms": ["Mn 0.00 -1.01 -0.17", "S 1.53 -1.65 1.43", "S -1.53 -1.65 1.43", "S 0.00 0.87 -1.55", "S 1.61 -1.76 -1.63", "S -1.61 -1.76 -1.63", "W -1.53 1.92 -0.11", "W 1.53 1.92 -0.11", "W 1.62 -3.54 -0.05", "W -1.62 -3.54 -0.05", "S 3.07 1.02 1.50", "S -3.07 1.02 1.50", "S -1.53 3.68 1.51", "S 1.53 3.68 1.51", "W 3.18 -0.77 -0.07", "W -3.18 -0.77 -0.07"], "next_states_found": [{"higher_by_eV": {"HSE06": 0.42}, "net_spin_μB": 4, "structure": "One Mn lies 0.10 Å along the normal and 0.33 Å sideways from a site of W, with 5 S at 2.29 (×2), 2.31 (×2) and 2.41 Å and 6 W at 2.94 (×2), 3.20 (×2) and 3.51 (×2) Å. A site of S is empty, and around it W–W is 3.17 Å, against 3.16 Å in the perfect sheet. The two sites are 2.40 Å apart."}]}, {"charge": -2, "method": "HSE06", "net_spin_μB": 3, "structure": "One Mn lies 0.08 Å along the normal and 0.09 Å sideways from a site of W, with 5 S at 2.30 (×2), 2.34 (×2) and 2.39 Å and 6 W at 3.12 (×2), 3.16 (×2) and 3.24 (×2) Å. A site of S is empty, and around it W–W is 3.03 Å, against 3.16 Å in the perfect sheet. The two sites are 2.40 Å apart.", "largest_moments_μB": ["Mn 3.31", "W -0.14", "W -0.14", "S -0.09", "S -0.05", "S -0.05"], "Bader_charges_e": ["Mn +1.13"], "one_electron_levels_in_the_gap_eV": {"HSE06": ["0.44: up, filled, 66% on W, 30% on S", "1.20 (×2): up, filled, 52% on W, 40% on S, 9% on Mn", "2.18: up, empty, 59% on W, 34% on S, 6% on Mn", "0.27: down, filled, 65% on W, 31% on S", "0.47: down, filled, 59% on W, 33% on S, 7% on Mn", "0.53: down, filled, 56% on W, 34% on S, 10% on Mn", "0.64: down, filled, 47% on W, 36% on S, 17% on Mn"], "r²SCAN+rVV10 with spin–orbit coupling": ["0.03: filled", "0.23: filled", "0.29: filled", "0.34: filled", "0.40: filled", "1.06: filled", "1.15: filled", "1.64: empty"]}, "charge_correction_eV": 3.16, "nearest_atoms": ["Mn 0.00 -0.96 -0.15", "S 1.51 -1.70 1.43", "S -1.51 -1.70 1.43", "S 1.59 -1.82 -1.64", "S -1.59 -1.82 -1.64", "S 0.00 0.92 -1.63", "W -1.52 1.90 -0.15", "W 1.52 1.90 -0.15", "S -3.04 0.97 1.47", "S 3.04 0.97 1.47", "S -1.52 3.64 1.49", "S 1.52 3.64 1.49", "W 1.58 -3.64 -0.04", "W -1.58 -3.64 -0.04", "W 3.16 -0.84 -0.08", "W -3.16 -0.84 -0.08"], "next_states_found": [{"higher_by_eV": {"HSE06": 0.56}, "net_spin_μB": 5, "structure": "One Mn lies 0.12 Å along the normal and 0.33 Å sideways from a site of W, with 5 S at 2.29 (×4) and 2.48 Å and 6 W at 2.94 (×2), 3.22 (×2) and 3.50 (×2) Å. A site of S is empty, and around it W–W is 3.14 Å, against 3.16 Å in the perfect sheet. The two sites are 2.40 Å apart."}]}], "lowest_neutral_shapes_of_the_search": [{"method": "r²SCAN+rVV10, roughly, in the small cell", "above_the_lowest_eV": 0.0, "net_spin_μB": 1, "structure": "One Mn lies 0.12 Å along the normal and 0.11 Å sideways from a site of W, with 5 S at 2.28 (×3) and 2.30 (×2) Å and 6 W at 3.08 (×2), 3.15, 3.17 and 3.25 (×2) Å. A site of S is empty, and around it W–W is 3.02 Å, against 3.17 Å in the perfect sheet. The two sites are 2.40 Å apart."}, {"method": "r²SCAN+rVV10, roughly, in the small cell", "above_the_lowest_eV": 0.27, "net_spin_μB": 3, "structure": "One Mn lies 0.14 Å along the normal and 0.35 Å sideways from a site of W, with 5 S at 2.28 (×4) and 2.30 Å and 6 W at 2.89, 2.91, 3.20, 3.23, 3.52 and 3.54 Å. A site of S is empty, and around it W–W is 3.23 Å, against 3.17 Å in the perfect sheet. The two sites are 2.40 Å apart."}], "run_times": ["r²SCAN+rVV10 single point in our DFT code (48 atoms): 13 s on 4 vCPUs (AMD EPYC).", "r²SCAN+rVV10 rough relaxations of the search, up to eight in turn, in our DFT code, 21 runs (47 atoms): 41 to 1,061 s each on 4 vCPUs (AMD EPYC, Intel Xeon).", "relaxations with a learned potential, and not DFT (47 atoms): 4 s on one shared H100.", "relaxations with the learned potential PET-MAD, and not DFT (47 atoms): 101 s on 16 vCPUs (AMD EPYC).", "r²SCAN+rVV10 single point in our DFT code, 7 runs (107 to 108 atoms): 21 to 106 s each on 16 vCPUs (AMD EPYC, Intel Xeon).", "r²SCAN+rVV10 relaxation in our DFT code, 12 runs (107 atoms): 98 to 201 s each on 16 vCPUs (AMD EPYC, Intel Xeon).", "HSE06 single point in our DFT code (108 atoms): 15 s on one H200.", "HSE06 relaxation in our DFT code, 11 runs (107 atoms): 11 to 20 s each on one H200.", "HSE06 search for a lower electronic state in our DFT code, 5 runs (107 atoms): 30 to 35 s each on one H200.", "r²SCAN+rVV10 search for a lower electronic state in our DFT code, 5 runs (107 atoms): 130 to 297 s each on 16 vCPUs (AMD EPYC, Intel Xeon).", "screened hybrid single point in our DFT code (108 atoms): 20 s on one H200.", "screened hybrid single point with a search for a lower electronic state in our DFT code, 5 runs (107 atoms): 63 to 70 s each on one H200.", "rev-vdW-DF2 single point in our DFT code (108 atoms): 19 s on 16 vCPUs (AMD EPYC).", "rev-vdW-DF2 relaxation with a search for a lower electronic state in our DFT code, 5 runs (107 atoms): 114 to 453 s each on 16 vCPUs (AMD EPYC, Intel Xeon).", "r²SCAN+rVV10 spin–orbit single point in our DFT code (108 atoms): 9 s on one H200.", "r²SCAN+rVV10 spin–orbit single point with a search for a lower electronic state in our DFT code, 5 runs (107 atoms): 21 to 47 s each on one H200."]}